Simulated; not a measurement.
{"formula": "Sr2WO5", "space_group": "Pnma", "property": "surface energy and band edges", "of": {"face": "(0 0 1)", "termination": "Sr, with O at 0.14 Å beneath it as cut"}, "method": {"name": "r²SCAN on a slab, with HSE06 for the band edges that are marked so", "program": "dft", "known_error": "In our tests on ten faces, ionisation energies were on average 0.4 eV off in HSE06 and 0.8 in r²SCAN, and up to 1.1 and 1.7 too low (MgO), and seven faces' affinities 0.3 and 0.4 eV off on average, and up to 0.9 and 1.2; the surface energy is untested."}, "notes": ["The cut breaks 20.0 Sr–O (2.46 to 2.70 Å) bonds per nm², for the two new faces together.", "The slab is bare and stoichiometric. A learned potential (PET-OMat) chose its cut and starting positions, from which r²SCAN relaxed it, with its middle held. A reconstruction may have been missed.", "The values leave out spin–orbit coupling.", "The remaining notes are on the crystal's structure and ground state.", "A real form can lie above another if it is made at high pressure or temperature. DFT can also misrank two forms, as r²SCAN puts rutile above anatase, and hcp Co above bcc.", "In a wide-gap oxide of Ti, V, Nb, Ta, Mo or W, the gap in r²SCAN is typically 0 to 15% below the measured edge of absorption, by our tests."], "caution": "Some of these results are doubtful; see the notes after them.", "structure": {"cell": {"a": 7.21, "b": 5.548, "c": 10.946}, "sites": [["Sr", "4c", 0.021, 0.25, 0.2166], ["Sr", "4c", 0.3173, 0.25, 0.9149], ["W", "4c", 0.3124, 0.25, 0.5644], ["O", "4a", 0, 0, 0], ["O", "4c", 0.227, 0.25, 0.3955], ["O", "4c", 0.4594, 0.25, 0.7042], ["O", "8d", 0.1605, 0.002, 0.61]], "relaxed_in": "r²SCAN", "starting_structure": "a calculated one from the Materials Project", "slab": {"atoms": 64, "thickness_A": 21.9, "surface_cell": {"a": 5.55, "b": 7.21, "gamma": 90.0}}}, "values": {"surface_energy_J_per_m2": 0.69, "ionisation_energy_eV": 4.36, "electron_affinity_eV": 1.01, "ionisation_energy_hse06_eV": 5.07, "electron_affinity_hse06_eV": 0.72, "gap_at_face_eV": 3.34, "tensile_surface_stress_averaged_over_directions_N_per_m": 0.6, "outer_atoms_move_out_from_slab_middle_A": {"Sr": -0.29}}, "ground_state": {"method": "r²SCAN", "program": "dft", "energy_above_hull_meV_per_atom": 13, "magnetic_order": "none"}, "notes_on_the_results": {"notes": ["Relaxed in a learned potential, the crystal itself gains a little by distorting, which may have lowered this surface energy by up to 0.04 J/m².", "The surface stress isn't converged with thickness: a thinner slab gives 0.3 N/m.", "The remaining notes are on the crystal's structure and ground state.", "The crystal lies 13 meV per atom above another structure of this formula, one from our own calculations in space group C2/m."]}, "run_times": {"this_property": ["The learned potential PET-OMat, first guess at the structure, which DFT may not use (32 atoms): 9 s on 4 vCPUs (Intel Xeon).", "The learned potential PET-OMat, screening and relaxations of candidate slabs, 3 runs (at most 128 atoms): from 3.6 min (1 face) to 20 min (13 faces) on 16 vCPUs (AMD EPYC), summing to 33 min.", "r²SCAN relaxation in a fixed cell, 8 runs (cell with vacuum): from 19 s (32 atoms, 9 k-points, 6 steps) to 99 s (96 atoms, 6 k-points, 9 steps) on 16 vCPUs (AMD EPYC), summing to 6.9 min.", "r²SCAN single point, 6 runs: from 20 s (32 atoms, 36 k-points) to 41 s (32 atoms, 12 k-points, cell with vacuum) on 4 vCPUs (AMD EPYC), summing to 2.8 min.", "r²SCAN single point, 9 runs (cell with vacuum): from 20 s (64 atoms, 6 k-points) to 61 s (96 atoms, 8 k-points) on 16 vCPUs (AMD EPYC), summing to 5.7 min.", "r²SCAN single point with band energies, 4 runs (cell with vacuum): from 73 s (64 atoms, 12 k-points, bands at 22 k-points) to 2.3 min (96 atoms, 8 k-points, bands at 18 k-points) on 16 vCPUs (AMD EPYC), summing to 7.5 min.", "r²SCAN single point with band energies, 2 runs (32 atoms, bands at 1 k-point): 16 s (18 k-points) and 18 s (16 k-points) on 4 vCPUs (AMD EPYC).", "HSE06 single point with band energies (32 atoms, 18 k-points, bands at 3 k-points): 41 s on 16 vCPUs (AMD EPYC).", "HSE06 single point, 4 runs (cell with vacuum): from 3.1 min (32 atoms, 6 k-points) to 24 min (64 atoms, 3 k-points) on 16 vCPUs (AMD EPYC), summing to 70 min.", "Together these used 33 vCPU-hours.", "These runs were for 4 cuts of its faces together."]}}